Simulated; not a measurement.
{"material": "amorphous SiO₂/largely crystalline HfO₂ with an oxide layer of Sr, at 3.6×10¹⁴ cations/cm²", "family": "thinner and thicker dipole layers between amorphous silica and largely crystalline hafnia", "design": {"dopant": "Sr", "codopant": null, "share": 50, "cations": 4}, "added_cations_1e14_per_cm2": {"Sr": 3.63}, "method": "Learned potentials made this structure. NEP89 quenched the two films, and PET-MAD relaxed them, and then, with every mass set to 25 u, melted the middle of the stack at 5000 K, held it at 3200 K for 4.5 ps, cooled it to 1400 K in 9 ps and then to 100 K, and relaxed it. r²SCAN at 500 eV (PAW, Γ point, dipole correction) then relaxed it for up to 12 steps, towards 0.12 eV/Å. Atoms tagged 0 stayed where the potentials put them, and those tagged 2 moved as one body. The undoped stacks' and crystalline oxides' values were calculated beforehand in the DFT code, with the same PAW files. A threshold shift is the vacuum step of a blank, which is the same stack with a layer of HfO₂, less this stack's. The blank's layer has as many cations as this one. What HSE06 adds to the blank is taken from a blank with eight. No cell was tested for whether bonds still join the silica to the hafnia.", "check_against_measurements": "At this dose the method failed its check. With La, Al and Y, mean shifts from the blank were 0.165 V off, where predicting no shift gives 0.166, though the three came out in the measured order. From the stack with no layer, which wasn't the check's zero, they were 0.05 V off. The measured values were interpolated or scaled from other doses, and the other elements and quantities are unchecked at this one. Measured with Sr alone, in other stacks: the most negative of five caps of unknown dose (Kirsch et al., Applied Physics Letters, 2008), whose shifts were 0.25 to 0.6 V in size (Sivasubramani et al., VLSI Symposium 2007).", "limits": "There is no silicon channel, gate metal or fixed charge, and the layer was put at the interface by hand. The potentials have no explicit long-range electrostatics. PET-MAD's energies favour large dipoles more than r²SCAN's do, so it probably exaggerates differences between layers. The slab's free faces can set its gap. The melt's height is fixed by an assumed volume for each oxide, which the added thickness mostly repeats.", "note": "This is one small glass. Its step scatters from glass to glass by 0.6 to 1.2 V, depending on the layer, so only the mean of many is a prediction. A state's shares are as the DFT code divides it among the atoms, and another division would give other shares.", "zero_of_the_shifts": "The blank only adds HfO₂ to HfO₂, which should shift nothing, yet its vacuum step lies 0.21 ± 0.05 V from that of the stack with no layer, for an unknown cause. So the zero of these shifts is unsure by about that much, and those from the blank were mostly more negative than the measured ones.", "threshold_shift_of_all_cells_V": {"mean": -0.639, "standard_error": 0.076, "cells": 128, "mean_from_the_stack_with_no_layer": -0.425}, "r2SCAN": {"vacuum_step_hafnia_less_silica_eV": -0.883, "slab_gap_eV": 3.733, "highest_filled_state_shares": {"Si": 0.02, "O": 0.93, "Hf": 0.04, "Sr": 0.01}, "lowest_empty_state_shares": {"Si": 0.01, "O": 0.44, "Hf": 0.47, "Sr": 0.09}, "threshold_shift_V": 0.217, "largest_force_left_eV_per_angstrom": 0.492, "dopants": {"Sr": {"effective_coordination_number": 5.3, "oxygen_bond_angstrom": 2.555, "share_of_its_oxygens_on_Si": 0.68, "share_of_its_oxygens_on_Hf": 0.42}}, "Si_O_Si_bridges": 44, "oxygens_on_one_Si": 8, "O_O_bonds": 0}, "structure_from_the_learned_potentials": {"cell_angstrom": [10.5, 10.5, 28.0], "elements": "Si O Si O O O O O O Si O O Si O O O Si O O O Si O O O Si O O O O O Si O Si Si Si Si Si Si O O O O O Si Si O O O Si O O Si O Si Si O O Si O Si O O O O Si O O O O O Si O O O O Hf O O O O Hf O O Hf O Hf Hf O O O O O Hf O Hf O Hf O Hf Hf Hf O Hf O Hf O Hf O Hf O O Hf O O Hf O Hf O O O O O O Hf Hf Hf Hf O O O O Hf O O O O O O O O O Hf O O O Sr O O Sr Sr O Sr", "tags": "11010110011110111000000011111010111100011100100100101001100110111001000112222112122212121111211211121212221122211211221112111221122222221111221211111111", "positions_angstrom": [[10.482, 2.833, 14.009], [8.884, 2.515, 13.893], [9.562, 9.841, 6.576], [10.451, 8.683, 12.484], [8.583, 8.67, 5.968], [0.23, 3.296, 12.458], [2.235, 1.843, 11.999], [3.155, 3.699, 8.132], [9.185, 4.072, 5.872], [3.545, 5.523, 11.531], [3.207, 0.536, 9.856], [9.718, 0.144, 10.961], [7.793, 8.148, 9.785], [2.905, 9.26, 7.864], [3.955, 8.575, 10.184], [5.971, 3.445, 10.129], [2.802, 9.492, 9.456], [1.441, 1.63, 7.567], [7.373, 2.01, 6.051], [2.531, 6.176, 7.581], [7.741, 3.559, 6.502], [5.068, 5.57, 7.861], [2.299, 7.861, 5.641], [6.284, 1.317, 8.322], [3.422, 0.915, 11.413], [1.292, 3.076, 9.898], [9.463, 8.184, 10.035], [4.776, 4.628, 12.127], [6.624, 3.003, 12.836], [8.574, 0.166, 7.593], [8.092, 0.301, 11.016], [7.752, 3.458, 8.158], [4.168, 8.52, 11.793], [6.959, 2.51, 9.236], [5.55, 3.231, 11.69], [7.616, 3.577, 13.997], [7.122, 0.737, 7.066], [2.515, 6.272, 5.964], [0.587, 4.054, 7.587], [4.712, 1.833, 11.663], [7.761, 5.149, 13.76], [3.555, 5.679, 9.947], [2.121, 0.061, 5.663], [1.067, 1.28, 5.998], [6.462, 9.648, 13.515], [4.037, 5.784, 5.487], [10.129, 0.573, 5.664], [1.367, 9.201, 10.149], [3.575, 5.255, 8.416], [0.416, 9.106, 7.088], [0.314, 3.895, 15.173], [7.108, 8.424, 6.667], [0.701, 1.506, 14.655], [5.492, 5.781, 6.301], [1.964, 9.177, 6.538], [7.327, 9.691, 10.142], [5.607, 8.608, 12.5], [1.657, 3.068, 8.303], [7.347, 8.009, 8.227], [1.508, 3.218, 11.496], [7.27, 7.034, 10.762], [6.373, 9.893, 6.508], [3.608, 7.008, 12.233], [2.246, 4.624, 11.87], [10.435, 9.155, 10.948], [0.985, 2.749, 5.289], [1.237, 5.369, 5.416], [7.832, 1.777, 10.398], [6.233, 7.219, 6.035], [6.572, 4.59, 5.975], [0.334, 4.105, 5.986], [7.599, 0.008, 12.565], [0.559, 9.437, 18.933], [2.334, 8.199, 20.89], [0.571, 3.265, 22.706], [4.083, 7.085, 21.177], [5.829, 5.678, 20.692], [0.604, 1.546, 18.846], [3.415, 9.97, 12.256], [7.587, 0.458, 22.642], [5.822, 0.271, 18.547], [4.079, 3.269, 22.704], [0.578, 0.456, 22.648], [4.077, 1.834, 21.179], [4.892, 4.6, 16.785], [0.583, 7.082, 21.184], [9.155, 5.563, 18.567], [7.575, 3.268, 22.702], [7.537, 6.904, 18.99], [9.323, 6.883, 17.076], [4.12, 6.884, 18.974], [2.542, 1.588, 16.871], [9.325, 4.418, 22.279], [5.941, 9.465, 17.006], [5.688, 5.547, 18.443], [2.321, 0.422, 20.694], [9.391, 0.232, 18.523], [7.67, 9.587, 18.797], [7.733, 2.798, 17.301], [2.325, 4.417, 22.279], [2.307, 0.234, 18.504], [5.827, 2.95, 20.884], [0.587, 8.097, 17.468], [4.076, 5.709, 22.645], [0.573, 1.832, 21.177], [4.089, 8.517, 22.706], [7.588, 8.25, 17.316], [2.073, 9.444, 16.862], [5.828, 4.419, 22.273], [7.583, 8.518, 22.703], [5.834, 8.202, 20.882], [4.118, 8.179, 17.09], [0.559, 6.558, 19.01], [9.326, 5.678, 20.698], [2.474, 5.592, 18.62], [9.695, 3.865, 17.702], [9.336, 9.67, 22.275], [9.336, 8.2, 20.89], [2.024, 3.974, 17.56], [9.437, 9.351, 16.854], [4.037, 9.64, 18.598], [0.588, 8.514, 22.711], [5.94, 6.967, 16.943], [3.983, 2.998, 17.577], [0.63, 2.666, 16.767], [7.578, 1.834, 21.173], [5.836, 9.667, 22.274], [4.099, 4.307, 19.119], [3.983, 1.574, 19.095], [5.83, 0.425, 20.692], [7.574, 5.71, 22.651], [7.583, 7.085, 21.178], [4.08, 0.458, 22.647], [2.324, 2.946, 20.894], [9.332, 0.424, 20.687], [2.319, 5.674, 20.696], [4.055, 8.209, 15.191], [5.786, 1.902, 17.324], [2.302, 6.937, 17.141], [9.294, 1.491, 16.848], [0.577, 5.707, 22.656], [2.334, 9.667, 22.279], [7.701, 1.57, 19.017], [9.325, 2.952, 20.885], [5.533, 0.164, 14.257], [8.776, 6.856, 12.526], [7.369, 4.41, 18.464], [7.147, 3.35, 15.518], [3.24, 0.025, 14.798], [9.394, 10.315, 14.391], [7.429, 8.606, 14.365], [5.59, 6.418, 14.498]]}, "structure_after_r2SCAN": {"cell_angstrom": [10.5, 10.5, 28.0], "elements": "Si O Si O O O O O O Si O O Si O O O Si O O O Si O O O Si O O O O O Si O Si Si Si Si Si Si O O O O O Si Si O O O Si O O Si O Si Si O O Si O Si O O O O Si O O O O O Si O O O O Hf O O O O Hf O O Hf O Hf Hf O O O O O Hf O Hf O Hf O Hf Hf Hf O Hf O Hf O Hf O Hf O O Hf O O Hf O Hf O O O O O O Hf Hf Hf Hf O O O O Hf O O O O O O O O O Hf O O O Sr O O Sr Sr O Sr", "tags": "11010110011110111000000011111010111100011100100100101001100110111001000112222112122212121111211211121212221122211211221112111221122222221111221211111111", "positions_angstrom": [[10.359, 2.598, 13.791], [8.742, 2.523, 13.802], [9.562, 9.841, 6.576], [10.454, 8.254, 12.252], [8.583, 8.67, 5.968], [0.094, 3.238, 12.264], [2.365, 2.0, 11.993], [3.155, 3.699, 8.132], [9.185, 4.072, 5.872], [3.443, 5.545, 11.515], [3.098, 0.548, 9.822], [9.668, -0.038, 11.113], [7.8, 8.104, 9.768], [2.905, 9.26, 7.864], [3.963, 8.606, 10.225], [6.033, 3.489, 10.097], [2.8, 9.477, 9.456], [1.441, 1.63, 7.567], [7.373, 2.01, 6.051], [2.531, 6.176, 7.581], [7.741, 3.559, 6.502], [5.068, 5.57, 7.861], [2.299, 7.861, 5.641], [6.284, 1.317, 8.322], [3.42, 0.936, 11.354], [1.283, 3.076, 9.875], [9.474, 8.168, 9.787], [4.584, 4.519, 12.048], [6.513, 3.042, 12.796], [8.574, 0.166, 7.593], [8.047, 0.245, 11.054], [7.752, 3.458, 8.158], [4.13, 8.562, 11.853], [6.985, 2.49, 9.239], [5.493, 3.213, 11.612], [7.598, 3.706, 13.811], [7.122, 0.737, 7.066], [2.515, 6.272, 5.964], [0.587, 4.054, 7.587], [4.789, 1.756, 11.434], [7.891, 5.2, 13.353], [3.5, 5.704, 9.934], [2.121, 0.061, 5.663], [1.067, 1.28, 5.998], [6.272, 9.879, 13.572], [4.037, 5.784, 5.487], [10.129, 0.573, 5.664], [1.352, 9.14, 10.086], [3.575, 5.255, 8.416], [0.416, 9.106, 7.088], [0.358, 3.65, 14.914], [7.108, 8.424, 6.667], [0.544, 1.16, 14.024], [5.492, 5.781, 6.301], [1.964, 9.177, 6.538], [7.312, 9.62, 10.183], [5.556, 8.683, 12.594], [1.657, 3.068, 8.303], [7.347, 8.009, 8.227], [1.474, 3.256, 11.464], [7.392, 6.93, 10.718], [6.373, 9.893, 6.508], [3.6, 7.011, 12.235], [2.047, 4.759, 11.817], [10.412, 8.997, 10.832], [0.985, 2.749, 5.289], [1.237, 5.369, 5.416], [7.866, 1.715, 10.376], [6.233, 7.219, 6.035], [6.572, 4.59, 5.975], [0.334, 4.105, 5.986], [7.51, 0.024, 12.587], [0.346, 9.888, 18.725], [2.092, 8.635, 20.677], [0.329, 3.702, 22.492], [3.841, 7.522, 20.964], [5.586, 6.115, 20.478], [0.384, 1.991, 18.705], [3.323, 10.01, 12.211], [7.345, 0.895, 22.429], [5.567, 0.706, 18.332], [3.837, 3.706, 22.491], [0.335, 0.893, 22.435], [3.834, 2.271, 20.966], [4.718, 5.024, 16.536], [0.341, 7.519, 20.971], [8.872, 6.083, 18.367], [7.332, 3.705, 22.488], [7.271, 7.336, 18.8], [9.065, 7.339, 16.831], [3.882, 7.328, 18.737], [2.287, 2.014, 16.688], [9.083, 4.854, 22.066], [5.57, 9.915, 16.783], [5.486, 6.011, 18.255], [2.079, 0.858, 20.481], [9.15, 0.635, 18.311], [7.414, 10.05, 18.423], [7.513, 3.232, 17.133], [2.083, 4.854, 22.066], [2.111, 0.644, 18.321], [5.584, 3.386, 20.671], [0.353, 8.531, 17.276], [3.833, 6.146, 22.432], [0.331, 2.268, 20.964], [3.847, 8.954, 22.492], [7.306, 8.767, 16.863], [1.924, 9.825, 16.686], [5.586, 4.856, 22.06], [7.34, 8.954, 22.49], [5.591, 8.638, 20.669], [3.856, 8.595, 16.859], [0.307, 7.023, 18.802], [9.084, 6.114, 20.485], [2.244, 6.054, 18.422], [9.471, 4.394, 17.49], [9.094, 10.107, 22.061], [9.094, 8.636, 20.677], [1.821, 4.434, 17.393], [9.299, 9.796, 16.611], [3.794, 10.06, 18.47], [0.345, 8.951, 22.498], [5.748, 7.382, 16.728], [3.769, 3.446, 17.356], [0.395, 3.123, 16.818], [7.336, 2.27, 20.96], [5.594, 10.104, 22.061], [3.896, 4.76, 18.876], [3.756, 2.025, 18.874], [5.588, 0.862, 20.478], [7.332, 6.147, 22.438], [7.34, 7.521, 20.965], [3.837, 0.895, 22.434], [2.082, 3.382, 20.68], [9.089, 0.861, 20.474], [2.077, 6.11, 20.482], [3.833, 8.487, 14.966], [5.568, 2.343, 17.104], [2.031, 7.328, 16.913], [9.102, 1.964, 16.739], [0.335, 6.143, 22.442], [2.092, 10.104, 22.066], [7.454, 2.004, 18.826], [9.083, 3.389, 20.672], [5.269, 0.494, 14.021], [9.295, 6.084, 11.78], [7.142, 4.844, 18.266], [7.04, 3.82, 15.315], [2.965, 0.413, 14.631], [9.488, 9.868, 13.977], [7.168, 9.011, 14.684], [5.532, 6.472, 14.457]]}, "run_times": ["melt and quench of 2 cells with the learned potential PET-MAD, 64 runs (152 atoms): 2,214 to 6,472 s each on 4 vCPUs (AMD EPYC, Intel Xeon).", "r²SCAN relaxation, 128 runs (152 atoms): 79 to 532 s each on 16 vCPUs (AMD EPYC, Intel Xeon).", "HSE06 single point, 4 runs (152 atoms): 392 to 471 s each on 16 vCPUs (AMD EPYC)."]}